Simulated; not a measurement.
{"material": "amorphous GeS₂", "nominal_atomic_percent": {"Ge": 33.33, "S": 66.67}, "how_its_cells_were_made": "A learned potential (a NEP) cooled 6 melts of about 99 atoms (starting temperature 1200 K) at 0.7 K/ps, under 0.3 GPa, and another, PET-MAD, annealed them. VASP, in r²SCAN+rVV10 without spin, then relaxed each glass's atoms and volume at 0 K. The melts were cooled under a load, which was chosen to bring six trial glasses near their measured densities. So fast a quench leaves more disorder than a real glass has, and the composition may really crystallise or unmix.", "cell": "Number 3 of 6. One cell's values scatter about the glass's.", "atoms_in_the_cell": {"Ge": 33, "S": 66}, "structure": {"method": "A learned potential's quench, last relaxed in r²SCAN+rVV10 by our DFT code.", "cubic_cell_side_angstrom": 13.954, "positions_angstrom": {"Ge": [[12.97, 1.47, 7.11], [12.6, 3.1, 2.39], [5.5, 3.76, 1.46], [13.71, 11.56, 0.5], [3.32, 10.32, 8.02], [7.41, 4.92, 13.49], [9.08, 9.4, 8.3], [9.65, 0.66, 6.26], [10.15, 10.62, 0.17], [7.54, 8.42, 13.74], [2.13, 0.73, 5.35], [13.17, 6.72, 11.58], [8.85, 11.38, 5.26], [0.76, 8.51, 6.25], [12.74, 5.84, 5.15], [3.69, 1.41, 2.9], [5.9, 8.09, 8.78], [13.07, 1.09, 0.19], [1.12, 4.71, 10.75], [1.9, 1.68, 9.08], [10.15, 3.91, 6.95], [2.38, 3.3, 0.34], [6.19, 10.06, 6.06], [1.57, 10.07, 3.15], [6.73, 11.67, 13.76], [4.07, 13.32, 8.88], [7.96, 0.73, 12.11], [12.1, 10.06, 10.73], [4.39, 9.4, 1.22], [10.12, 2.87, 13.8], [11.28, 8.78, 5.8], [1.04, 8.4, 0.19], [8.69, 1.6, 9.34]], "S": [[4.7, 11.56, 0.74], [9.39, 4.55, 12.55], [0.33, 8.49, 2.27], [11.62, 1.72, 12.63], [4.33, 11.19, 6.2], [0.39, 10.12, 12.87], [3.67, 9.36, 3.33], [7.27, 10.3, 4.14], [0.11, 13.39, 13.13], [8.55, 1.36, 0.26], [11.28, 13.74, 7.39], [10.38, 3.05, 9.0], [1.34, 11.98, 2.02], [0.06, 3.27, 0.48], [10.99, 10.85, 5.0], [5.99, 7.91, 6.55], [5.8, 2.1, 2.88], [11.91, 5.3, 7.15], [3.44, 4.72, 1.7], [6.18, 13.43, 12.5], [9.49, 13.93, 10.65], [11.55, 7.36, 4.06], [0.18, 13.85, 5.62], [13.71, 6.64, 13.77], [2.63, 3.69, 12.11], [7.01, 10.03, 12.31], [0.73, 10.45, 5.15], [7.1, 2.27, 10.73], [7.3, 5.04, 1.77], [9.41, 8.0, 6.61], [2.1, 11.94, 8.77], [9.66, 8.42, 0.49], [2.43, 8.31, 7.68], [3.29, 0.84, 10.53], [3.57, 13.48, 4.05], [3.23, 8.12, 13.73], [6.31, 8.38, 1.64], [4.85, 6.3, 9.6], [8.49, 11.86, 1.15], [6.83, 6.76, 12.44], [0.92, 6.5, 5.31], [3.28, 1.21, 7.27], [10.66, 10.69, 8.9], [8.17, 4.95, 6.74], [7.77, 0.96, 7.44], [10.52, 11.26, 12.11], [1.23, 6.94, 10.6], [10.73, 4.02, 1.7], [7.94, 8.14, 9.71], [5.79, 3.4, 13.23], [13.9, 0.75, 9.19], [2.34, 2.64, 4.13], [10.25, 2.54, 5.19], [12.83, 8.68, 7.4], [7.43, 4.51, 8.67], [1.87, 3.93, 8.83], [13.38, 3.85, 4.27], [12.5, 0.86, 2.33], [11.38, 7.81, 11.01], [3.08, 1.23, 0.72], [5.42, 4.74, 8.37], [8.81, 13.46, 4.52], [12.89, 4.55, 11.12], [7.78, 11.16, 7.37], [11.82, 11.2, 1.61], [4.91, 9.91, 9.54]]}}, "density": {"method": "The volume that VASP's r²SCAN+rVV10 gave after the learned potential's quench.", "known_error": "It was about 4% under the measured density in 32 chalcogenide glasses and films.", "g_per_cm3": 2.76}, "thermal_conductivity": {"method": "Calculated by the harmonic theory of Allen and Feldman, in r²SCAN+rVV10 without spin, by our plane-wave PAW DFT code. That relaxed the cell's atoms again at its volume, to 0.003 eV/Å, and found its force constants by perturbation theory, at 300 eV and Γ. They were interpolated to 4×4×4 wavevectors, with the long-ranged forces of the Born charges. A mode's diffusivity sums its couplings to the others by the heat flux, and we gave that sum's delta function a Gaussian's standard deviation of 0.61 meV, which is four spacings of the lower half of the modes. The modes have Bose–Einstein statistics, and the structure is frozen at every temperature. Anharmonicity, the long free paths of sound waves, any electrons' heat and a film's interfaces are left out.", "known_error": "It usually reads low, and it failed its check on changes. For about 35 chalcogenide glasses and films at room temperature, it gave a median of about 0.75 of the measured value, and 0.6 to 1.15 for eight in ten. Most bulk selenides read about 0.7, as did Ge₂Sb₂Te₅, the best-measured film, while one laboratory's films and two Te-rich glasses mostly read high. It followed the changes among bulk Ge–Ga–Se glasses, but among like tellurides it did worse than assuming none. Other temperatures are unchecked, and many such glasses soften or crystallise below 600 K.", "at_300_k_w_per_m_k": 0.236, "along_x_y_and_z_at_300_k_w_per_m_k": [0.276, 0.259, 0.172], "by_temperature_w_per_m_k": {"100 K": 0.182, "150 K": 0.207, "200 K": 0.222, "250 K": 0.23, "300 K": 0.236, "400 K": 0.242, "500 K": 0.245, "600 K": 0.246}}, "dielectric_response": {"method": "Perturbation theory in r²SCAN+rVV10 by our DFT code, on one shifted k-point, with the ions' part from the harmonic modes at Γ. One soft mode can dominate that part in a cell.", "known_error": "These weren't checked against measurements, and defect levels in a quenched cell's gap can inflate them. In 99 chalcogenide cells the electronic constant was a median 6% above that of a method in VASP, and the static one 9%.", "electronic_dielectric_constant": 4.68, "static_dielectric_constant": 6.91, "mean_born_charges_e": {"Ge": 2.57, "S": -1.28}}, "run_times": ["r²SCAN+rVV10 relaxation, perturbation theory with a field and Allen–Feldman sums in our DFT code (99 atoms): 544 s on 16 vCPUs (AMD EPYC)."]}